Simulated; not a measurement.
{"formula": "ZrC", "space_group": "Fm-3m", "property": "dilute substitutional solute", "of": {"solute": "Ir"}, "method": {"name": "r²SCAN supercell, relaxed in a fixed cell and corrected for its strain", "program": "dft", "known_error": "In pure non-magnetic metals, plain r²SCAN missed 22 measured heats of solution by 0.13 eV on average and up to 0.5, 32 changes of volume by 0.6 Å³ and up to 3.8, with transition metals' the worst, and 18 bindings with a vacancy by 0.07 eV and up to 0.2, and all three heats at saturation were 0.3 to 0.7 eV too high; no compound was checked."}, "notes": ["One atom of Ir took the place of one of Zr or C in a supercell of 54 atoms that repeats every 10.0 Å, and the atoms were relaxed in the fixed cell. Each of two unlike sites was calculated."], "caution": "Some of these results are doubtful; see the notes after them.", "values": {"replaces": "Zr", "heat_of_solution_from_its_element_eV": 2.65, "chemical_potential_of_the_replaced_atom_for_that_heat_from_its_element_eV": -2.01, "heat_of_solution_at_saturation_eV": 3.05, "change_of_volume_Å3_per_solute_atom": -6.6, "strongest_binding_with_a_neighbouring_vacancy_that_is_not_rare_at_that_chemical_potential_eV": 1.31, "that_vacancy_is_of": "C"}, "structure": {"cell": {"a": 4.711}, "sites": [["Zr", "4a", 0, 0, 0], ["C", "4b", 0.5, 0.5, 0.5]], "relaxed_in": "r²SCAN", "starting_structure": "a measured one from the Crystallography Open Database"}, "ground_state": {"method": "r²SCAN", "program": "dft", "energy_above_hull_meV_per_atom": 0, "magnetic_order": "none"}, "notes_on_the_results": {"notes": ["Its heat of solution on Zr is 2.65 eV, counted from fcc Ir (space group Fm-3m). That is for the growth of the host that favours the solute most, with a chemical potential, counted from the element at 0 K, of −2.01 eV for Zr, in equilibrium with elemental C. The heat would be 3.50 eV on C, in the growth that favours each. So those differences needn't be site preferences. The Ir prefers the site of Zr to that of C by 2.15 eV where the host is grown poorest in Zr, and the site of C to that of Zr by 0.44 eV where it is poorest in C. At saturation the heat on Zr is 3.05 eV, with chemical potentials, counted from the elements at 0 K, of −0.40 eV for Ir and −2.01 eV for Zr, in equilibrium with elemental C and solid ZrIr₃ from the Materials Project. The higher the heat at saturation, the less dissolves.", "With the Ir on Zr, relaxing moves the nearest atoms: 6 C by 0.01 Å inwards. The Ir stays on the site, and as nearest neighbours has 6 C at 2.34 Å. By the cell's stress and the host's bulk modulus, each atom of Ir would shrink the crystal by 6.6 Å³, or 51% of a mean atom's volume. For the fixed cell's strain, 0.03 eV has been taken off its energy there. The Ir has next to no moment.", "On C the Ir would change the volume by +16.7 Å³, and has 6 Zr at 2.52 Å.", "Its binding energy with a vacancy of C at 2.36 Å is 1.31 eV, so they attract. There the Ir, which is on Zr, moves 0.21 Å away from the empty site. With other neighbours it is 0.55 eV for Zr at 3.33 Å. Each is counted from the solute and the vacancy in cells of their own, with every cell corrected for its strain. A lone vacancy takes 1.25 eV on C and 7.70 eV on Zr, in the growth for which the heat of solution is given. A kind that takes over 0.3 eV more than the cheapest is rare, and its binding doesn't count.", "A vacancy of C at 2.36 Å gains 1.31 eV beside the Ir, and alone takes only 1.25 eV in the growth for which the heat of solution is given. So by these energies the Ir would make its own vacancy, and dissolve more cheaply than the heat of solution says, which is for the lone atom.", "No site between the atoms was calculated. Each cell was relaxed again after the Ir, or a lone vacancy's neighbour, had been pushed 0.3 Å off its place, so that no symmetry could hold it. That gained no more than 0.02 eV. A lower form may still have been missed. Zero-point motion and the entropy of vibrations are left out."]}, "run_times": {"this_property": ["Choice of a supercell: 3 s on 16 vCPUs (AMD EPYC).", "r²SCAN single point (2 atoms, 18×18×18 k-mesh): 3 s on 4 vCPUs (Intel Xeon 6975P-C).", "r²SCAN single point (53 atoms, 3×3×3 k-mesh, spin-polarised): 17 s on 16 vCPUs (AMD EPYC).", "r²SCAN single point, 2 runs (2 atoms, 18×18×18 k-mesh): 5 s each on 4 vCPUs (AMD EPYC).", "r²SCAN single point, 13 runs: from 15 s (54 atoms, 3×3×3 k-mesh, spin-polarised) to 80 s (53 atoms, 6×6×6 k-mesh) on 16 vCPUs (AMD EPYC), summing to 7.0 min.", "r²SCAN relaxation in a fixed cell, 17 runs (3×3×3 k-mesh): from 10 s (54 atoms, 4 steps) to 52 s (53 atoms, 7 steps) on 16 vCPUs (AMD EPYC), summing to 7.7 min.", "r²SCAN relaxation in a fixed cell (53 atoms, 3×3×3 k-mesh, 5 steps): 16 s on 16 vCPUs (AMD EPYC).", "Together these used 4.1 vCPU-hours.", "Its runs, timed or not, include those on the perfect crystal, but not any shared ones behind its elements' energies and its competing phases."]}}